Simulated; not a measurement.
{"property": "core-level binding energies and their shifts (XPS)", "surface": "bare Cu(100)", "species": "NF3 (nitrogen trifluoride), after a reaction on the surface. It is split into FN (bonded to the surface's Cu) and 2 × F (bonded to the surface's Cu). Within the adsorbate 2 F–N bonds opened.", "structure_from": "r²SCAN+rVV10 in our DFT code relaxed it, after a search with a learned potential. That search was for the whole adsorbate and met this product on the way, so other products may lie lower, and the barrier to it wasn't calculated. In that functional it lies at -5.78 eV from the clean slab and the free adsorbate.", "series": ["Core levels of the products of the adsorption of fluorinating gases on bare Cu(100), changing the gas"], "slab": "The slab was cut from the bulk crystal, with 4 atomic layers. The lowest 2 are held at the bulk's places. Here its cell has 64 Cu, N and 3 F in all, on 1.01 nm², which makes 0.99 of the added species per nm².", "definition": "A binding energy is the energy that takes one electron out of that atom's core shell, with the other electrons relaxed and the nuclei held, as in the main line of an X-ray photoelectron spectrum (XPS). It counts from the Fermi level. For a shift from a gas, the clean face's work function is added. A shift is this line less the other, so that a positive one is a higher binding energy. Its initial-state part is the change in the depth of the shell's Kohn–Sham level without a hole, and its final-state part is the rest, which is negative where the hole is better screened. Satellites, multiplets and vibrations are left out.", "method": "Plane-wave PAW DFT in VASP 6.6.1, in r²SCAN, RPBE and PBEsol, all on that one structure, with a cutoff of 450 eV, real-space projectors, Gaussian smearing of 0.15 eV, a shifted 4×4 mesh, and the Coulomb kernel cut off across the vacuum. The PAW files are Cu, N_GW and F. Each energy is the difference of two self-consistent total energies, with and without the hole (ΔSCF). The hole is spherical and has no spin, and the rest of the core is frozen. The runs have no spin. The electron goes to the Fermi level. Our own classical correction, for a charge and its mirror image with the calculated dipole, takes out the repulsion of the hole's periodic images. Charges are Bader's, from critic2, and count the hole's own. They're only a rough guide to a shift, since a hole makes its atom's basin swell, and the border between two atoms of one element moves easily. So a species' gain of Bader electrons overstates what the hole draws from the slab, most of all where its atom is bonded to the surface. A bond here is a distance within about 0.4 Å of the sum of two covalent radii.", "scale": "The calculation gives only differences, so each functional is made to match one measured line of each element, which no shift depends on: F 1s at 694.31 eV in HF gas (as given by Beach, 1985); N 1s at 405.52 eV in NH3 gas (as given by Jana and Herbert, 2023); Cu 2p3/2 at 932.7 eV from the Fermi level in copper (as given by the X-Ray Data Booklet).", "known_errors": "Our lab check was on faces of metals, clean and with atoms or small molecules. r²SCAN missed 19 measured shifts of the substrate's own top atoms by 0.07 eV on average, or 20% of their mean size (RPBE by 0.06 eV and PBEsol by 0.06 eV), and by 0.1 at most, and had the right sign in 15 of the 15 of 0.2 eV or more. It missed 34 binding energies by 0.20 eV on average, or 0.05% (RPBE by 0.26 eV and PBEsol by 0.27 eV), and by 0.7 at most. In a change of those from one species or surface to another it missed by 0.29 eV, or 23% of the changes' mean size. That met our own marks. It had no case like this one, with such a species on this sort of substrate, so these values' errors may be larger. On the molecules by which we chose the PAW files, r²SCAN's shifts differed on average from those of all-electron PySCF, whose whole core relaxes, by 0.03 eV for F (3%; 8 molecules; 0.01 eV in the final-state part alone), 0.04 eV for N (1%; 8 molecules; 0.02 eV in the final-state part alone) and 0.09 eV for Cu (16%; 3 molecules; 0.10 eV in the final-state part alone). In tests on Al, Cu or Ru, a line moved by 0.02 eV on average and 0.07 at most with the holes twice as far apart, at the same coverage (6 holes, in PBEsol); by 0.01 eV on average and 0.02 at most with a finer k-mesh (6 holes, in PBEsol); by 0.04 eV on average and 0.14 at most with a cutoff of 600 eV and exact projectors (6 holes, in r²SCAN). At the top of a tall species the holes' distance moved one by 0.11 eV. No thicker slab of a metal was tested. No shift of a surface species from a free molecule was checked against measurements, and such a one also has the error of the face's vacuum level. The lines are for this coverage, and include the field of the species in the other cells. In three PBEsol tests outside metals, a quarter of the coverage moved a line by 0.14 to 0.37 eV, or 14 to 27% of the species' change to the vacuum level. A line also depends on its structure: bonds 0.02 Å shorter moved one molecule's Hf 4f by 0.22 eV.", "substrate": {"about": "Its own lines are of a hole in a supercell of 64 atoms of the bulk crystal, at the slab's calculated lattice. The scales' crystals have lattices of their own, so even a pure metal's line can differ a little from the one that sets its scale.", "binding_energy_eV": {"Cu 2p3/2": {"r²SCAN": 932.8, "RPBE": 932.81, "PBEsol": 932.81}}, "clean_face's_work_function_eV": {"r²SCAN": 4.59, "RPBE": 4.37, "PBEsol": 4.68}, "work_function_with_the_species_in_r²SCAN_eV": 5.49}, "lines": [{"line": "F 1s", "atom": "F1", "which_is": "F, bonded to 2 Cu of the surface", "atoms_like_it_with_itself": 2, "bond_lengths_ang": {"surface Cu": [1.93, 1.93]}, "height_over_the_clean_face's_outermost_heavy_atom_ang": 1.4, "binding_energy_eV": {"r²SCAN": 682.79, "RPBE": 682.82, "PBEsol": 682.9}, "shifts": [{"from": "free NF3's F bonded to N", "eV": {"r²SCAN": -7.41, "RPBE": -7.4, "PBEsol": -7.19}, "initial-state_part_in_r²SCAN_eV": -3.72, "final-state_part_in_r²SCAN_eV": -3.69}], "in_r²SCAN": {"bader_charge_without_and_with_the_hole_e": [-0.69, -0.04], "species'_gain_of_bader_electrons_with_the_hole": 0.4, "correction_for_the_hole's_images_already_included_eV": -0.01}}, {"line": "N 1s", "atom": "N2", "which_is": "N in FN, bonded to F, and to 4 Cu of the surface", "atoms_like_it_with_itself": 1, "bond_lengths_ang": {"F": [1.46], "surface Cu": [1.97, 1.97, 1.97, 1.97]}, "height_over_the_clean_face's_outermost_heavy_atom_ang": 0.9, "binding_energy_eV": {"r²SCAN": 398.27, "RPBE": 398.35, "PBEsol": 398.62}, "shifts": [{"from": "free NF3's N bonded to 3 F", "eV": {"r²SCAN": -11.35, "RPBE": -11.16, "PBEsol": -10.83}, "initial-state_part_in_r²SCAN_eV": -5.72, "final-state_part_in_r²SCAN_eV": -5.63}], "in_r²SCAN": {"bader_charge_without_and_with_the_hole_e": [-0.55, -0.6], "species'_gain_of_bader_electrons_with_the_hole": 0.93, "correction_for_the_hole's_images_already_included_eV": 0.0}}, {"line": "F 1s", "atom": "F3", "which_is": "F in FN, bonded to N", "atoms_like_it_with_itself": 1, "bond_lengths_ang": {"N": [1.46]}, "height_over_the_clean_face's_outermost_heavy_atom_ang": 2.3, "binding_energy_eV": {"r²SCAN": 683.62, "RPBE": 683.69, "PBEsol": 683.73}, "shifts": [{"from": "free NF3's F bonded to N", "eV": {"r²SCAN": -6.59, "RPBE": -6.53, "PBEsol": -6.36}, "initial-state_part_in_r²SCAN_eV": -2.43, "final-state_part_in_r²SCAN_eV": -4.16}], "in_r²SCAN": {"bader_charge_without_and_with_the_hole_e": [-0.36, 0.1], "species'_gain_of_bader_electrons_with_the_hole": 0.74, "correction_for_the_hole's_images_already_included_eV": -0.03}}, {"line": "Cu 2p3/2", "atom": "Cu4", "which_is": "surface Cu bonded to 8 Cu, and to F of the species", "atoms_like_it_with_itself": 4, "bond_lengths_ang": {"Cu": "2.46 to 2.69", "species F": [1.93]}, "height_over_the_clean_face's_outermost_heavy_atom_ang": 0.1, "binding_energy_eV": {"r²SCAN": 932.16, "RPBE": 932.16, "PBEsol": 932.17}, "shifts": [{"from": "the substrate's own line", "eV": {"r²SCAN": -0.65, "RPBE": -0.65, "PBEsol": -0.64}, "initial-state_part_in_r²SCAN_eV": -0.75, "final-state_part_in_r²SCAN_eV": 0.1}], "in_r²SCAN": {"bader_charge_without_and_with_the_hole_e": [0.26, 0.74], "correction_for_the_hole's_images_already_included_eV": 0.0}}, {"line": "Cu 2p3/2", "atom": "Cu5", "which_is": "surface Cu bonded to 8 Cu, and to N of the species", "atoms_like_it_with_itself": 4, "bond_lengths_ang": {"Cu": "2.48 to 2.60", "species N": [1.97]}, "height_over_the_clean_face's_outermost_heavy_atom_ang": 0.0, "binding_energy_eV": {"r²SCAN": 932.49, "RPBE": 932.51, "PBEsol": 932.52}, "shifts": [{"from": "the substrate's own line", "eV": {"r²SCAN": -0.31, "RPBE": -0.3, "PBEsol": -0.29}, "initial-state_part_in_r²SCAN_eV": -0.36, "final-state_part_in_r²SCAN_eV": 0.05}], "in_r²SCAN": {"bader_charge_without_and_with_the_hole_e": [0.25, 0.71], "correction_for_the_hole's_images_already_included_eV": 0.0}}], "agreement_of_the_functionals": {"shifts_whose_sign_they_agree_on": 5, "shifts_whose_sign_they_disagree_on": 0, "their_mean_span": "0.20 eV, or 4% of the shifts' mean size"}, "clean_face's_top_atoms'_binding_energies_in_r²SCAN_eV": ["Cu bonded to 8 Cu, 0.0 Å deep: 932.43", "Cu bonded to 12 Cu, 1.7 Å deep: 932.76"], "structure": {"about": "In Å, with z along the outward normal. The atoms with lines are numbered, and the rest of the species and the slab's nearest atoms follow.", "cell_ang": [[10.07, 0.0, 0.0], [0.0, 10.07, 0.0], [0.0, 0.0, 18.0]], "atoms": ["F1 0.00 0.00 0.00", "N2 -6.53 0.00 -0.56", "F3 -6.53 0.00 0.90", "Cu4 -2.77 -1.34 -1.37", "Cu5 -5.29 -1.29 -1.40", "F -3.01 0.00 0.00", "Cu -0.22 -1.34 -1.37", "Cu -0.22 1.34 -1.37", "Cu -2.77 1.34 -1.37", "Cu -7.77 -1.29 -1.40", "Cu -7.77 1.29 -1.40", "Cu -5.29 1.29 -1.40", "Cu -2.75 -3.81 -1.46", "Cu -4.01 -2.50 -3.16", "Cu -1.50 -2.49 -3.16", "Cu -6.53 -2.51 -3.19", "Cu -5.27 -3.79 -1.46", "Cu -4.01 0.00 -3.18", "Cu -1.50 0.00 -3.16", "Cu -6.53 0.00 -3.29", "Cu 1.02 0.00 -3.18", "Cu -0.24 -3.81 -1.46", "Cu -7.80 -3.79 -1.46", "Cu -5.27 -1.26 -4.98"]}, "run_times": ["the ground state of a slab in VASP, in PBEsol and then RPBE and then r²SCAN (68 atoms): 1,828 s on 16 vCPUs (Intel Xeon).", "a core hole of a slab in VASP, in PBEsol and then RPBE and then r²SCAN, 5 runs (68 atoms): 1,395 to 2,053 s each on 16 vCPUs (AMD EPYC, Intel Xeon)."]}